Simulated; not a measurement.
{"material": "amorphous Hf₅₈Si₂₄La₁₈ oxide", "family": "amorphous high-κ oxides", "design": {"base": "Hf", "second": "Si", "second_percent": 24, "third": "La", "third_percent": 18, "fourth": null, "fourth_percent": 0, "nitrogen": 0}, "nominal_atomic_percent": {"Hf": 19.93, "La": 6.19, "O": 65.64, "Si": 8.25}, "method": "One cell of this glass, which learned potentials quenched from the melt and DFT then relaxed. One cell's values scatter about the glass's. Springs kept the hot anions from pairing. So fast a quench leaves more disorder than a real glass has, and the composition may really crystallise or unmix. VASP then calculated the cells in r²SCAN+rVV10 at one k-point, without spin. A cell counts as relaxed if no force is over 0.15 eV/Å. A learned potential proposes how the ions follow a strain or a field, and directions in which it slides are pinned. That can leave one cell's modulus a fifth too high. The moduli are Voigt's averages, an upper bound. Neighbours are counted within 1.32 times the cation's usual distance to its three nearest anions, and their means are over the cations. The mean bond length averages each kind of bond's median. The formation energy is from the elements' crystals and molecules, whose runs had their own cutoff and k-meshes, with no correction. The electrons' responses are plain r²SCAN's. The spectrum is of independent electrons on a finer mesh, with the empty bands raised by HSE06's shift. Tauc's line is fitted where α is 30,000 to 200,000 per cm, and no gap is given where it ends well below the cells' lowest transitions. The index is at 633 nm, from ε∞ in a finite field, with that spectrum's dispersion.", "check_against_measurements": {"summary": "Against measurements on dense films and bulk glasses of oxides and oxynitrides, this method's mean error, and its root-mean-square error in a change, were: density 1% low and 5% (45 cases); Young's modulus 18% low and 21% (29 cases); index 1% high and 3% (34 cases); dielectric constant κ 3% low and 37% (76 cases); Tauc gap 13% low and 23% (31 cases, and 1 with no value). Over amorphous materials of all sorts, they were 1% high and 2% for 50 bond lengths, and 1% high and 13% for 53 coordination numbers. No formation energy or thermal conductivity was compared.", "properties": {"density": {"bar": "met", "least_change_taken_as_resolved": "12%"}, "Young's modulus": {"bar": "missed, with an error in a change of 21% (23% among films), against a bar of 11% and 64% for predicting no change", "least_change_taken_as_resolved": "26%"}, "refractive index": {"bar": "missed, with an error in a change of 4.1% among films, against a bar of 3.5% and 19% for predicting no change", "least_change_taken_as_resolved": "7%"}, "dielectric constant κ": {"bar": "missed, with an error in a change of 37% (45% among films), against a bar of 15% and 90% for predicting no change", "least_change_taken_as_resolved": "57%"}, "Tauc gap": {"bar": "missed, with an error in a change of 23%, against a bar of 9% and 39% for predicting no change", "least_change_taken_as_resolved": "26%"}, "mean bond length": {"bar": "missed, with an error in a change of 2.7% among films, against a bar of 2% and 22% for predicting no change", "least_change_taken_as_resolved": "4%"}, "mean coordination number": {"bar": "missed, with an error in a change of 13% (15% among films), against a bar of 10% and 69% for predicting no change", "least_change_taken_as_resolved": "17%"}}}, "atoms_in_the_cell": {"Hf": 20, "La": 6, "O": 65, "Si": 8}, "density_g_per_cm3": 7.021, "youngs_modulus_gpa": 104.839, "mean_coordination": 5.941, "mean_bond_length_angstrom": 2.136, "formation_energy_ev_per_atom": -3.568, "static_dielectric_constant": 15.197, "refractive_index": 1.932, "tauc_gap_ev": 5.74, "bulk_modulus_gpa": 98.27, "shear_modulus_gpa": 39.646, "electronic_dielectric_constant": 3.642, "hse06_gap_between_levels_at_gamma_ev": 5.604, "failures": [], "structure_from_the_learned_potential": {"cubic_cell_side_angstrom": 11.056, "positions_angstrom": {"Hf": [[0.264, 10.035, 9.531], [1.374, 9.999, 3.667], [6.779, 3.427, 5.859], [3.798, 4.413, 4.635], [0.405, 3.137, 8.591], [3.747, 9.8, 0.274], [8.329, 8.389, 8.052], [7.98, 8.839, 4.25], [1.03, 8.188, 1.156], [0.039, 6.483, 4.015], [2.94, 2.294, 10.58], [8.369, 5.169, 9.067], [6.291, 6.627, 5.844], [4.184, 5.988, 0.498], [2.434, 0.742, 7.751], [6.371, 4.577, 2.473], [9.249, 9.566, 1.007], [0.734, 3.658, 5.28], [6.732, 7.836, 0.108], [9.343, 2.984, 3.105]], "La": [[3.608, 7.501, 3.553], [9.567, 2.032, 10.906], [5.774, 0.296, 8.998], [1.361, 4.354, 1.633], [6.512, 0.833, 2.493], [3.668, 4.655, 8.066]], "O": [[10.462, 3.263, 1.526], [4.598, 2.496, 3.583], [1.244, 7.953, 3.345], [2.514, 2.689, 8.477], [3.372, 4.358, 10.813], [7.855, 9.836, 2.51], [7.665, 10.693, 5.063], [4.822, 8.075, 0.895], [11.036, 5.614, 5.888], [6.227, 5.908, 0.934], [2.17, 3.085, 3.761], [1.627, 9.922, 7.793], [10.72, 4.476, 3.736], [9.164, 5.396, 10.905], [2.722, 9.374, 1.986], [5.811, 7.677, 7.528], [0.845, 7.602, 7.044], [2.46, 4.175, 6.149], [4.363, 5.212, 2.563], [9.68, 6.488, 8.033], [3.111, 0.369, 9.918], [6.172, 4.984, 4.485], [8.378, 7.487, 1.308], [8.411, 4.983, 2.348], [7.631, 9.538, 10.773], [7.431, 2.925, 3.917], [6.168, 3.101, 1.103], [4.898, 3.569, 6.288], [0.003, 9.776, 2.117], [3.267, 7.922, 7.715], [2.401, 6.643, 1.135], [7.287, 1.748, 10.24], [6.238, 7.838, 4.205], [7.99, 7.893, 6.17], [10.015, 9.24, 8.352], [10.091, 10.924, 10.863], [5.09, 0.047, 0.827], [10.931, 10.473, 4.839], [7.157, 1.66, 6.763], [1.25, 1.263, 6.128], [2.872, 2.107, 1.52], [0.47, 1.004, 8.904], [4.277, 6.257, 5.563], [6.673, 4.308, 9.713], [8.608, 1.477, 1.972], [4.256, 0.396, 7.332], [4.878, 2.481, 9.816], [2.103, 5.641, 3.941], [10.738, 6.348, 1.822], [1.868, 9.141, 10.576], [7.55, 10.286, 7.685], [1.041, 3.048, 10.615], [10.526, 8.404, 10.957], [4.918, 9.119, 9.584], [0.993, 5.186, 8.338], [9.531, 7.654, 4.0], [2.689, 0.463, 3.604], [2.429, 9.04, 5.359], [10.705, 3.18, 6.791], [7.513, 7.112, 9.456], [10.492, 1.986, 4.462], [4.472, 6.565, 9.564], [9.544, 3.566, 9.068], [9.576, 0.655, 6.642], [7.327, 5.04, 6.939]], "Si": [[0.111, 6.204, 7.409], [3.133, 1.917, 3.12], [2.067, 8.64, 6.891], [7.999, 0.288, 6.509], [6.27, 2.969, 10.512], [4.615, 7.873, 8.586], [10.809, 0.827, 5.607], [9.182, 6.04, 1.307]]}}, "structure_relaxed_by_dft": {"cubic_cell_side_angstrom": 11.026, "positions_angstrom": {"Hf": [[0.274, 10.01, 9.491], [1.373, 9.965, 3.655], [6.768, 3.432, 5.847], [3.777, 4.41, 4.632], [0.41, 3.136, 8.559], [3.727, 9.775, 0.278], [8.296, 8.364, 8.053], [7.959, 8.821, 4.236], [1.016, 8.151, 1.151], [0.044, 6.464, 4.009], [2.931, 2.279, 10.545], [8.336, 5.152, 9.031], [6.29, 6.624, 5.826], [4.175, 5.971, 0.509], [2.452, 0.738, 7.72], [6.35, 4.556, 2.485], [9.223, 9.542, 0.989], [0.732, 3.646, 5.256], [6.71, 7.805, 0.111], [9.314, 2.986, 3.092]], "La": [[3.622, 7.493, 3.537], [9.557, 2.032, 10.87], [5.781, 0.281, 8.999], [1.361, 4.342, 1.622], [6.506, 0.826, 2.521], [3.67, 4.653, 8.053]], "O": [[10.409, 3.291, 1.504], [4.596, 2.509, 3.577], [1.241, 7.934, 3.332], [2.516, 2.68, 8.455], [3.364, 4.34, 10.783], [7.793, 9.789, 2.474], [7.632, 10.686, 5.028], [4.788, 8.04, 0.913], [10.975, 5.579, 5.875], [6.216, 5.89, 0.952], [2.167, 3.085, 3.746], [1.638, 9.891, 7.766], [10.685, 4.461, 3.716], [9.127, 5.376, 10.874], [2.701, 9.365, 1.99], [5.801, 7.674, 7.505], [0.832, 7.586, 6.974], [2.449, 4.153, 6.148], [4.343, 5.207, 2.574], [9.641, 6.485, 8.015], [3.103, 0.351, 9.881], [6.178, 4.986, 4.489], [8.355, 7.47, 1.306], [8.383, 4.973, 2.357], [7.629, 9.489, 10.671], [7.408, 2.922, 3.904], [6.148, 3.09, 1.11], [4.892, 3.576, 6.283], [11.009, 9.735, 2.111], [3.246, 7.869, 7.708], [2.387, 6.609, 1.144], [7.282, 1.75, 10.214], [6.213, 7.816, 4.169], [7.969, 7.888, 6.148], [9.986, 9.221, 8.316], [10.082, 10.895, 10.829], [5.083, 0.043, 0.834], [10.89, 10.432, 4.824], [7.135, 1.672, 6.756], [1.258, 1.256, 6.102], [2.863, 2.103, 1.515], [0.481, 1.001, 8.869], [4.273, 6.243, 5.554], [6.635, 4.305, 9.691], [8.605, 1.451, 1.979], [4.274, 0.385, 7.307], [4.864, 2.458, 9.793], [2.085, 5.625, 3.967], [10.707, 6.336, 1.824], [1.862, 9.111, 10.554], [7.524, 10.258, 7.655], [1.032, 3.032, 10.585], [10.487, 8.366, 10.916], [4.902, 9.085, 9.575], [0.985, 5.189, 8.318], [9.511, 7.647, 3.981], [2.694, 0.465, 3.606], [2.447, 9.018, 5.335], [10.671, 3.143, 6.766], [7.469, 7.067, 9.434], [10.474, 1.976, 4.432], [4.48, 6.542, 9.55], [9.516, 3.557, 9.036], [9.545, 0.654, 6.619], [7.316, 5.04, 6.939]], "Si": [[0.097, 6.198, 7.382], [3.132, 1.915, 3.112], [2.07, 8.609, 6.862], [7.967, 0.297, 6.488], [6.251, 2.962, 10.492], [4.605, 7.848, 8.566], [10.781, 0.824, 5.588], [9.154, 6.02, 1.305]]}}, "run_times": ["melt and quench on the learned potential PET-MAD-S 1.6 (with VASP's single points, to correct its pressure), 6 runs (96 to 102 atoms): 6,900 to 11,826 s each on 4 vCPUs (AMD EPYC).", "r²SCAN+rVV10 relaxation in VASP, 6 runs (96 to 102 atoms): 470 to 3,016 s each on 16 vCPUs (AMD EPYC, Intel Xeon).", "r²SCAN response to a field in VASP, 4 runs (99 to 102 atoms): 1,252 to 2,500 s each on 16 vCPUs (AMD EPYC, Intel Xeon).", "r²SCAN+rVV10 force constants in VASP, 4 runs (99 to 102 atoms): 678 to 1,124 s each on 16 vCPUs (AMD EPYC, Intel Xeon).", "r²SCAN+rVV10 elastic constants in VASP, 6 runs (96 to 102 atoms): 1,005 to 2,796 s each on 16 vCPUs (AMD EPYC, Intel Xeon).", "HSE06 levels in VASP, 4 runs (99 to 102 atoms): 224 to 412 s each on 16 vCPUs (AMD EPYC, Intel Xeon).", "r²SCAN optical spectrum in VASP, 4 runs (99 to 102 atoms): 648 to 1,313 s each on 16 vCPUs (AMD EPYC, Intel Xeon)."]}